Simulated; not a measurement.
{"formula": "Ba2RuN2", "space_group": "I4/mmm", "property": "refractive index and optical absorption", "method": {"name": "r²SCAN by independent particles, moved to HSE06's gap, without excitons, local fields, phonons or spin–orbit coupling", "program": "dft"}, "notes": ["Coordinates of k are in the reciprocal axes of the conventional cell."], "caution": "Some of these results are doubtful; see the notes after them.", "values": {"refractive_index_at_589_nm": null, "onset_of_direct_absorption_at_1_per_μm_eV": null}, "structure": {"cell": {"a": 4.165, "c": 13.085}, "sites": [["Ba", "4e", 0, 0, 0.3612], ["Ru", "2a", 0, 0, 0], ["N", "4e", 0, 0, 0.1382]], "relaxed_in": "r²SCAN", "starting_structure": "a calculated one from the Materials Project"}, "ground_state": {"method": "r²SCAN", "program": "dft", "energy_above_hull_meV_per_atom": 82, "magnetic_order": "none"}, "notes_on_the_results": {"notes": ["The unshifted direct gap is under 0.15 eV. The dipoles grow as one over that gap, and a shift doesn't shrink them, so the absorption near the edge can be far too high. So none of the figures in these notes is given as a value.", "Optical spectrum by independent particles, in the DFT code with r²SCAN, without excitons, local fields, phonons or spin–orbit coupling. Every transition is moved up by 0.21 eV, which makes the least direct gap 0.28 eV, as in HSE06. That is also its band gap, to within 0.02 eV.", "The transition across r²SCAN's least direct gap, at the zone-boundary point k = (0.5, 0.5, 0), is allowed: its Kane energy 2|p|²/m is 1.98 eV, as a mean over polarisations (3.0 across c and 0.00 along c).", "Averaged over polarisations, absorption reaches 1 per μm (10⁴ cm⁻¹) at 0.28 eV, which is 0.02 eV above the band gap of 0.26 eV, and 10 per μm at 0.31 eV. At 589 nm (2.10 eV) it is 13 per μm.", "Some polarisation reaches 1 per μm at 0.28 eV, and at 0.63 eV all of them do, a spread of 0.35 eV. By axis, it is first reached at 0.28 eV across c and 0.63 eV along c.", "Up to 7 eV, the mean ε₂, smoothed by 0.1 eV, has peaks of 20 at 0.4 eV, 9.3 at 2.9 eV and 13 at 4.3 eV.", "With the ions held, the mean permittivity is 23.82 in the static limit, for a long-wave index of 4.88 and a birefringence of 2.047. At 589 nm the mean refractive index is 2.98 (2.67 across c and 3.54 along c), with a birefringence of 0.867. That photon's energy lies above the direct gap, so the index there is the real part of a complex one, and can change fast with the wavelength. The mean index rises by 0.4058 from 656 to 486 nm, for an Abbe number of 4.9, which doesn't count, since the crystal absorbs at or near those wavelengths.", "Sunlight (AM1.5G) offers 69.0 mA/cm² above the band gap of 0.26 eV, of which a film 500 nm thick on a mirror, with no reflection at its front, absorbs 69.0. With only the radiative loss of a perfect absorber with that gap, the film's efficiency would be 3.5%.", "The shift exceeds the gap that it corrects, so the strength of the absorption near the edge is uncertain.", "The remaining notes are on the crystal's structure and ground state.", "In r²SCAN, a gap as narrow as this crystal's is often half the real one, or less."], "on_the_method": {"known_error": "Our tests don't cover a spectrum that fails its checks."}}, "run_times": {"this_property": ["HSE06 single point with band energies, 4 runs (5 atoms, 147 k-points): from 9 s (bands at 2 k-points) to 15 s (bands at 7 k-points) on 16 vCPUs (AMD EPYC), summing to 47 s.", "HSE06 single point (5 atoms, 147 k-points): 10 s on 16 vCPUs (AMD EPYC).", "r²SCAN single point with independent-particle optics (5 atoms, 512 k-points, 60 bands, k·p interpolation between the k-points): 30 s on 4 vCPUs (AMD EPYC).", "r²SCAN single point with independent-particle optics (5 atoms, 512 k-points, 1 k-point for the optics, 22 empty bands): 16 s on 4 vCPUs (AMD EPYC).", "Together these used 18 vCPU-minutes."]}}